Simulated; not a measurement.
{"formula": "CuGaO2", "space_group": "R-3m", "property": "the electronic and static permittivities, Born charges and optical vibrations at Γ", "method": {"name": "the dielectric response, starting from the crystal as relaxed in HSEsol", "program": "our DFT code", "run_in": "HSEsol", "as_run": ["Our DFT code calculated the response to a field and the vibrations at Γ by perturbation theory in HSEsol, for the relaxed crystal."], "by_quantity": ["birefringence: HSEsol, of the electrons alone, at long wavelengths; in size", "refractive index: HSEsol, of the electrons alone, at long wavelengths"], "in_general": "Perturbation theory gives the electronic permittivity and, except in most magnets, the Born charges. Where it can't take the ground state's functional, another stands in. Harmonic vibrations give the ions' part. Against measurements, r²SCAN's electronic permittivity was typically 5% off (HSE06's 2%), at worst 31% high or 66% low, and the top frequency 3%. Across 120 crystals, r²SCAN's static permittivity was typically 4% off below 20, and 21% above. Our DFT code gives the electrons' response and force constants. A repeat uses VASP. Our own scripts take slopes where runs give only forces or Berry phases, impose symmetry and sum rules, find the modes, and apply Gonze and Lee's formulas."}, "notes": ["Our DFT code calculated the response to a field and the vibrations at Γ by perturbation theory in HSEsol, for the relaxed crystal."], "structure": {"cell": {"a": 2.95, "c": 16.987}, "sites": [["Cu", "3a", 0, 0, 0], ["Ga", "3b", 0, 0, 0.5], ["O", "6c", 0, 0, 0.108]], "relaxed_in": "HSEsol", "starting_structure": "a calculated one from the Materials Project"}, "values": {"electronic_permittivity": 4.82, "static_permittivity": 9.0, "refractive_index": 2.196, "birefringence": 0.253, "lowest_optical_vibration_at_Γ_in_cm⁻¹": 133, "highest_vibration_at_Γ_without_the_longitudinal_shift_in_cm⁻¹": 750, "highest_vibration_at_Γ_with_the_longitudinal_shift_in_cm⁻¹": 785}, "notes_on_the_results": {"notes": ["Electronic permittivity ε∞, with the ions held: 5.19 in the plane of a and b and 4.10 along c, with a mean of 4.82. Well below the gap and above the vibrations, the mean gives a refractive index of 2.196, and the birefringence is 0.253, with the lower index for a field along c.", "Born charges in e, as means over directions: Cu +0.97 (principal values +0.70, +0.70 and +1.51), Ga +3.20 (principal values +2.76, +3.43 and +3.43), O −2.09.", "Static permittivity, with the ions free and the cell held: 10.4 in the plane of a and b and 6.27 along c, with a mean of 9.04. Of the 4.22 that the ions add to the mean, 3.50 comes from the vibration at 394 cm⁻¹ (kinetic energy 75% O and 23% Ga) and 0.62 from that at 649 cm⁻¹ (80% O and 15% Cu). The lowest vibration that adds 0.1 or more is at 356 cm⁻¹ (52% Ga and 47% Cu), and adds 0.10. The polar vibrations' mean frequency, weighted by what each adds and taken over inverse squares, is 413 cm⁻¹.", "Optical vibrations at Γ, without the longitudinal shift, in cm⁻¹: 133* (×2), 356*, 377 (×2), 394* (×2), 649*, 750. Those marked * are infrared-active. The lowest one's kinetic energy is 60% Cu and 34% Ga, and the highest one's 100% O. With the field that a long polar wave brings, the highest frequency in any direction is 785 cm⁻¹, and that vibration's kinetic energy is 81% O and 10% Cu."]}, "run_times": {"this_calculation": ["Our DFT code, HSEsol DFPT Γ-point phonons with their ground state (4 atoms, 432 k-points): 7.0 min on 16 vCPUs (AMD EPYC).", "Our DFT code, HSEsol single point (4 atoms, 108 k-points): 4 s on 16 vCPUs (AMD EPYC).", "Our DFT code, HSEsol DFPT permittivity and Born charges with their ground state (4 atoms, 108 k-points, 1,176-point k-mesh for the field's response in a reduced basis, 48-point k-mesh for the exact exchange in that response): 1.8 min on 16 vCPUs (AMD EPYC).", "Together these used 2.4 vCPU-hours."]}}